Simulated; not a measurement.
{"material": "amorphous SiO₂/largely crystalline HfO₂ with an oxide layer of 50% La and 50% Nb", "family": "dipole layers between amorphous silica and largely crystalline hafnia", "design": {"dopant": "La", "codopant": "Nb", "share": 50}, "added_cations_1e14_per_cm2": {"La": 3.63, "Nb": 3.63}, "method": "Learned potentials made this structure. NEP89 quenched the two films, and PET-MAD relaxed them, and then, with every mass set to 25 u, melted the middle of the stack at 5000 K, held it at 3200 K for 4.5 ps, cooled it to 1400 K in 9 ps and then to 100 K, and relaxed it. r²SCAN at 500 eV (PAW, Γ point, dipole correction) then relaxed it for up to 12 steps, towards 0.12 eV/Å. Atoms tagged 0 stayed where the potentials put them, and those tagged 2 moved as one body. The undoped stacks' and crystalline oxides' values were calculated beforehand in the DFT code, with the same PAW files. A threshold shift is the vacuum step of a blank, which is the same stack with a layer of HfO₂, less this stack's.", "check_against_measurements": "This method missed its check: for six elements, differences between mean shifts were 0.32 V off, where 0.25 was allowed and predicting no change gives 0.44. That supports a large change's direction, and not its size. The other quantities are unchecked. No measured shift was compared for Nb.", "limits": "There is no silicon channel, gate metal or fixed charge, and the layer was put at the interface by hand. The potentials have no explicit long-range electrostatics. PET-MAD's energies favour large dipoles more than r²SCAN's do, so it probably exaggerates differences between layers. The slab's free faces can set its gap. The melt's height is fixed by an assumed volume for each oxide, which the added thickness mostly repeats.", "note": "This is one small glass. Its step scatters from glass to glass by 0.6 to 1.2 V, depending on the layer, so only the mean of many is a prediction. A state's shares are as the DFT code divides it among the atoms, and another division would give other shares.", "zero_of_the_shifts": "The blank only adds HfO₂ to HfO₂, which should shift nothing, yet its vacuum step lies 0.26 ± 0.05 V from that of the stack with no layer, for an unknown cause. So the zero of these shifts is unsure by about that much, and those from the blank were mostly more negative than the measured ones.", "threshold_shift_of_all_cells_V": {"mean": -0.347, "standard_error": 0.067, "cells": 127, "mean_from_the_stack_with_no_layer": -0.077}, "r2SCAN": {"vacuum_step_hafnia_less_silica_eV": -0.896, "slab_gap_eV": 3.137, "highest_filled_state_shares": {"O": 0.94, "Si": 0.0, "Hf": 0.05, "La": 0.01, "Nb": 0.0}, "lowest_empty_state_shares": {"O": 0.33, "Si": 0.01, "Hf": 0.03, "La": 0.02, "Nb": 0.61}, "threshold_shift_V": -0.02, "largest_force_left_eV_per_angstrom": 0.36, "dopants": {"La": {"effective_coordination_number": 5.25, "oxygen_bond_angstrom": 2.411, "share_of_its_oxygens_on_Si": 0.37, "share_of_its_oxygens_on_Hf": 0.47}, "Nb": {"effective_coordination_number": 4.53, "oxygen_bond_angstrom": 1.901, "share_of_its_oxygens_on_Si": 0.47, "share_of_its_oxygens_on_Hf": 0.35}}, "Si_O_Si_bridges": 41, "oxygens_on_one_Si": 14, "O_O_bonds": 0}, "structure_from_the_learned_potentials": {"cell_angstrom": [10.5, 10.5, 30.0], "elements": "O O O O O O O O O O Si O O Si O Si O Si Si Si O O Si O Si Si O O O O O O O O O Si Si Si Si O O O O Si Si Si Si O O O O O O Si O Si Si Si O Si Si O O O Si O O O O O O O O O Hf O O Hf O O O O Hf Hf O Hf Hf O O O O O O O Hf Hf Hf O O O Hf O O O O Hf O O O O O Hf Hf O O O O Hf O O O Hf Hf O O Hf Hf O O O Hf O Hf O O Hf Hf O Hf O Hf O O O O O O O O O O O O La Nb Nb O La Nb O O O O Nb La O O La", "tags": "111111010110011001101100110001111110100000001100101011010100010101000000212212122222111121121111122112211112221212222211212122112222211111212211111111111111111111111111", "positions_angstrom": [[1.742, 5.111, 12.264], [1.019, 7.331, 11.014], [9.853, 9.566, 11.095], [1.285, 0.514, 10.115], [1.955, 9.716, 14.11], [5.853, 2.164, 15.792], [4.453, 9.65, 6.93], [8.525, 1.874, 15.89], [8.537, 1.467, 6.482], [8.877, 7.039, 10.896], [2.304, 6.51, 11.63], [7.376, 3.233, 5.169], [0.946, 4.693, 7.171], [7.158, 1.716, 16.735], [5.504, 0.281, 10.812], [6.876, 3.673, 9.092], [5.668, 2.308, 6.694], [4.14, 0.748, 11.636], [1.747, 2.033, 10.408], [7.638, 4.477, 6.21], [7.518, 4.746, 10.13], [6.982, 2.112, 9.587], [7.037, 1.801, 5.954], [3.736, 7.984, 8.989], [0.441, 4.094, 12.199], [10.424, 10.256, 9.711], [4.227, 7.091, 6.583], [0.634, 2.072, 6.762], [2.06, 8.692, 7.064], [6.175, 6.772, 13.567], [9.172, 1.235, 18.633], [3.584, 6.148, 10.636], [0.461, 3.546, 16.646], [0.886, 2.63, 11.637], [10.248, 3.872, 13.625], [10.15, 5.696, 7.194], [10.077, 7.974, 11.519], [1.544, 3.213, 7.5], [5.978, 0.838, 9.341], [6.539, 0.26, 5.577], [0.088, 8.867, 8.896], [5.784, 6.479, 8.559], [7.687, 3.846, 7.708], [4.573, 2.698, 7.82], [3.063, 9.045, 13.205], [4.731, 6.992, 9.766], [0.469, 8.68, 7.314], [9.09, 5.178, 6.069], [5.678, 7.748, 10.835], [5.279, 3.87, 8.734], [4.612, 9.097, 13.768], [10.352, 9.984, 6.538], [4.583, 1.304, 13.106], [6.851, 6.576, 15.013], [9.738, 0.863, 8.669], [9.873, 7.58, 14.722], [5.798, 6.813, 6.952], [8.946, 5.567, 10.187], [4.536, 1.378, 8.776], [9.944, 0.983, 7.068], [3.575, 8.362, 7.4], [2.854, 7.46, 12.834], [6.461, 5.6, 6.123], [6.048, 5.525, 17.742], [6.073, 9.755, 6.793], [3.258, 9.894, 11.798], [9.519, 5.755, 8.688], [6.605, 8.215, 6.641], [3.15, 3.108, 7.159], [6.627, 10.364, 8.209], [1.504, 2.949, 9.088], [10.481, 7.232, 6.797], [4.75, 1.235, 23.014], [7.214, 2.837, 20.392], [1.248, 7.956, 24.404], [1.246, 9.21, 22.82], [9.987, 2.522, 20.69], [6.497, 5.372, 23.303], [1.63, 5.909, 18.289], [1.25, 6.484, 23.016], [6.496, 3.997, 24.774], [8.244, 9.212, 22.821], [9.998, 5.373, 23.303], [4.75, 2.704, 24.405], [4.612, 9.121, 18.044], [1.326, 9.207, 20.71], [0.011, 2.702, 18.414], [10.261, 7.968, 19.979], [8.248, 6.487, 23.013], [6.652, 5.891, 21.088], [3.242, 3.036, 20.835], [1.251, 3.959, 22.824], [9.176, 4.311, 18.578], [6.429, 0.55, 21.089], [1.447, 2.255, 21.1], [10.389, 5.795, 19.396], [2.755, 0.416, 18.047], [3.0, 1.557, 24.831], [2.998, 3.998, 24.782], [3.204, 5.631, 21.237], [8.526, 1.171, 20.554], [9.993, 1.558, 24.831], [3.0, 6.808, 24.831], [6.139, 8.261, 20.248], [8.455, 6.71, 14.842], [7.137, 4.678, 19.42], [1.65, 9.432, 18.718], [6.497, 9.248, 24.779], [8.248, 1.24, 23.005], [4.748, 6.487, 23.012], [10.166, 0.027, 21.23], [9.996, 0.122, 23.304], [3.087, 4.724, 19.462], [6.497, 6.806, 24.83], [9.998, 6.808, 24.829], [4.754, 9.211, 22.818], [4.745, 3.96, 22.822], [2.998, 0.122, 23.303], [8.29, 6.568, 19.077], [6.919, 3.131, 17.647], [1.247, 1.235, 23.02], [4.557, 7.196, 20.986], [4.75, 7.956, 24.403], [9.757, 5.775, 21.233], [2.998, 9.249, 24.772], [8.248, 2.706, 24.4], [5.145, 2.345, 20.743], [1.12, 4.064, 19.777], [8.248, 3.964, 22.818], [6.502, 1.555, 24.828], [8.247, 7.957, 24.404], [9.996, 4.0, 24.775], [6.5, 0.12, 23.303], [2.504, 0.398, 21.191], [1.716, 1.764, 19.079], [6.069, 10.059, 19.236], [8.175, 7.595, 20.724], [4.184, 3.84, 15.068], [1.248, 2.708, 24.408], [3.742, 4.049, 17.524], [2.999, 5.37, 23.308], [9.993, 9.249, 24.776], [4.59, 1.052, 19.24], [8.111, 9.601, 19.709], [5.167, 4.045, 19.695], [4.201, 6.549, 19.085], [10.085, 7.902, 13.138], [3.274, 1.927, 10.946], [3.572, 0.83, 16.245], [6.912, 0.35, 17.551], [9.925, 4.674, 11.09], [9.834, 8.946, 15.582], [0.331, 6.419, 15.308], [0.345, 0.678, 14.778], [4.914, 7.328, 17.46], [5.426, 4.018, 16.636], [7.426, 9.28, 12.87], [9.804, 9.536, 17.919], [3.868, 1.938, 14.771], [6.66, 4.984, 15.34], [0.868, 0.663, 16.94], [6.377, 7.592, 16.17], [2.143, 2.251, 14.403], [5.976, 8.392, 12.621], [9.1, 4.258, 15.505], [2.998, 8.266, 20.955], [3.711, 6.85, 16.266], [2.082, 5.111, 15.957]]}, "structure_after_r2SCAN": {"cell_angstrom": [10.5, 10.5, 30.0], "elements": "O O O O O O O O O O Si O O Si O Si O Si Si Si O O Si O Si Si O O O O O O O O O Si Si Si Si O O O O Si Si Si Si O O O O O O Si O Si Si Si O Si Si O O O Si O O O O O O O O O Hf O O Hf O O O O Hf Hf O Hf Hf O O O O O O O Hf Hf Hf O O O Hf O O O O Hf O O O O O Hf Hf O O O O Hf O O O Hf Hf O O Hf Hf O O O Hf O Hf O O Hf Hf O Hf O Hf O O O O O O O O O O O O La Nb Nb O La Nb O O O O Nb La O O La", "tags": "111111010110011001101100110001111110100000001100101011010100010101000000212212122222111121121111122112211112221212222211212122112222211111212211111111111111111111111111", "positions_angstrom": [[1.803, 5.049, 12.156], [1.115, 7.273, 10.864], [9.95, 9.541, 11.097], [1.336, 0.494, 10.047], [2.066, 9.576, 14.116], [6.148, 1.987, 15.649], [4.453, 9.65, 6.93], [8.83, 1.736, 15.606], [8.537, 1.467, 6.482], [8.948, 7.029, 10.881], [2.368, 6.45, 11.54], [7.376, 3.233, 5.169], [0.946, 4.693, 7.171], [7.512, 1.524, 16.508], [5.51, 0.204, 10.758], [6.876, 3.673, 9.092], [5.668, 2.308, 6.694], [4.172, 0.681, 11.602], [1.782, 2.007, 10.388], [7.638, 4.477, 6.21], [7.531, 4.745, 10.125], [6.975, 2.114, 9.588], [7.037, 1.801, 5.954], [3.736, 7.984, 8.989], [0.491, 4.053, 12.174], [10.45, 10.257, 9.703], [4.227, 7.091, 6.583], [0.634, 2.072, 6.762], [2.06, 8.692, 7.064], [6.545, 6.846, 13.478], [9.555, 0.998, 18.489], [3.644, 6.079, 10.562], [0.914, 3.405, 16.456], [0.899, 2.574, 11.608], [10.404, 3.835, 13.635], [10.15, 5.696, 7.194], [10.206, 7.929, 11.438], [1.544, 3.213, 7.5], [5.978, 0.838, 9.341], [6.539, 0.26, 5.577], [0.088, 8.867, 8.896], [5.784, 6.479, 8.559], [7.687, 3.846, 7.708], [4.573, 2.698, 7.82], [3.148, 8.948, 13.168], [4.753, 6.999, 9.754], [0.469, 8.68, 7.314], [9.09, 5.178, 6.069], [5.704, 7.76, 10.802], [5.279, 3.87, 8.734], [4.701, 9.0, 13.719], [10.352, 9.984, 6.538], [4.751, 1.2, 13.021], [7.269, 6.49, 14.862], [9.738, 0.863, 8.669], [10.217, 7.49, 14.62], [5.798, 6.813, 6.952], [8.971, 5.544, 10.194], [4.536, 1.378, 8.776], [9.944, 0.983, 7.068], [3.575, 8.362, 7.4], [2.93, 7.377, 12.749], [6.461, 5.6, 6.123], [6.606, 5.302, 17.588], [6.073, 9.755, 6.793], [3.28, 9.842, 11.78], [9.519, 5.755, 8.688], [6.605, 8.215, 6.641], [3.15, 3.108, 7.159], [6.627, 10.364, 8.209], [1.504, 2.949, 9.088], [10.481, 7.232, 6.797], [5.381, 0.869, 22.786], [7.762, 2.561, 20.23], [1.879, 7.59, 24.176], [1.876, 8.844, 22.593], [10.572, 2.228, 20.518], [7.127, 5.005, 23.075], [2.18, 5.663, 18.12], [1.881, 6.118, 22.788], [7.127, 3.63, 24.546], [8.875, 8.846, 22.593], [10.628, 5.007, 23.076], [5.38, 2.338, 24.177], [5.082, 8.908, 17.92], [1.908, 8.844, 20.457], [0.572, 2.288, 18.112], [10.824, 7.62, 19.812], [8.878, 6.121, 22.786], [7.259, 5.607, 20.879], [3.799, 2.702, 20.629], [1.882, 3.592, 22.596], [9.676, 3.941, 18.347], [7.035, 0.227, 20.898], [2.018, 1.869, 20.841], [10.934, 5.408, 19.177], [3.57, 0.063, 18.053], [3.63, 1.19, 24.603], [3.628, 3.631, 24.554], [3.808, 5.307, 21.044], [9.115, 0.918, 20.401], [10.624, 1.192, 24.603], [3.63, 6.442, 24.604], [6.684, 7.876, 19.831], [8.874, 6.507, 14.696], [7.684, 4.361, 19.199], [2.172, 9.201, 18.475], [7.128, 8.882, 24.551], [8.879, 0.874, 22.777], [5.378, 6.12, 22.784], [10.806, -0.271, 20.99], [10.626, -0.244, 23.076], [3.624, 4.4, 19.276], [7.127, 6.439, 24.603], [10.628, 6.442, 24.602], [5.384, 8.845, 22.591], [5.376, 3.593, 22.595], [3.628, -0.244, 23.076], [8.894, 6.228, 18.836], [7.369, 2.967, 17.387], [1.877, 0.868, 22.793], [5.156, 6.866, 20.779], [5.38, 7.59, 24.175], [10.376, 5.388, 21.014], [3.629, 8.883, 24.545], [8.878, 2.34, 24.172], [5.731, 2.094, 20.626], [1.686, 3.689, 19.476], [8.878, 3.598, 22.59], [7.133, 1.189, 24.6], [8.878, 7.59, 24.177], [10.627, 3.633, 24.547], [7.131, -0.247, 23.075], [3.13, 0.026, 20.933], [2.278, 1.38, 18.835], [6.691, 9.778, 19.044], [8.773, 7.276, 20.464], [4.52, 3.683, 14.872], [1.878, 2.341, 24.18], [4.223, 3.783, 17.354], [3.629, 5.003, 23.08], [10.623, 8.883, 24.548], [5.228, 0.79, 19.114], [8.677, 9.26, 19.52], [5.717, 3.757, 19.522], [4.697, 6.235, 18.903], [10.342, 7.807, 13.034], [3.302, 1.883, 10.944], [3.856, 0.674, 16.21], [7.338, 0.143, 17.312], [9.938, 4.631, 11.087], [10.03, 8.874, 15.42], [0.768, 6.462, 15.281], [0.456, 0.674, 14.604], [5.485, 7.074, 17.38], [5.832, 3.88, 16.395], [7.48, 9.437, 12.723], [10.328, 9.304, 17.722], [4.108, 1.802, 14.709], [6.977, 4.897, 15.105], [0.882, 0.646, 16.75], [6.923, 7.47, 16.097], [2.401, 2.122, 14.326], [6.114, 8.428, 12.561], [9.403, 4.159, 15.64], [3.604, 7.942, 20.724], [4.434, 6.397, 16.124], [2.476, 5.002, 15.807]]}, "run_times": ["melt and quench of 2 cells with the learned potential PET-MAD, 64 runs (168 atoms): 2,417 to 5,120 s each on 4 vCPUs (AMD EPYC, Intel Xeon).", "r²SCAN relaxation, 127 runs (168 atoms): 125 to 1,059 s each on 16 vCPUs (AMD EPYC, Intel Xeon).", "HSE06 single point, 4 runs (168 atoms): 414 to 1,059 s each on 16 vCPUs (AMD EPYC, Intel Xeon)."]}